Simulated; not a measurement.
{"material": "amorphous Ge₁₇Si₁₄Se₅₇Te₁₂", "nominal_atomic_percent": {"Ge": 17.0, "Se": 57.0, "Si": 14.0, "Te": 12.0}, "how_its_cells_were_made": "A learned potential (a NEP) cooled 6 melts of about 100 atoms (starting temperature 1200 K) at 0.7 K/ps, under 0.3 GPa, and another, PET-MAD, annealed them. VASP, in r²SCAN+rVV10 without spin, then relaxed each glass's atoms and volume at 0 K. The melts were cooled under a load, which was chosen to bring six trial glasses near their measured densities. So fast a quench leaves more disorder than a real glass has, and the composition may really crystallise or unmix.", "cells": 6, "density": {"method": "The volume that VASP's r²SCAN+rVV10 gave after the learned potential's quench.", "known_error": "It was about 4% under the measured density in 32 chalcogenide glasses and films.", "g_per_cm3": 3.98}, "thermal_conductivity": {"method": "Calculated by the harmonic theory of Allen and Feldman, in r²SCAN+rVV10 without spin, by our plane-wave PAW DFT code. That relaxed each cell's atoms again at its volume, to 0.003 eV/Å, and found its force constants by perturbation theory, at 300 eV and Γ. They were interpolated to 4×4×4 wavevectors, with the long-ranged forces of the Born charges. Those forces are left out in cell 2, and the levels there are smeared by 0.05 eV. A mode's diffusivity sums its couplings to the others by the heat flux, and we gave that sum's delta function a Gaussian's standard deviation of 0.41 to 0.43 meV, which is four spacings of the lower half of the modes. The modes have Bose–Einstein statistics, and the structure is frozen at every temperature. Anharmonicity, the long free paths of sound waves, any electrons' heat and a film's interfaces are left out.", "known_error": "It usually reads low, and it failed its check on changes. For about 35 chalcogenide glasses and films at room temperature, it gave a median of about 0.75 of the measured value, and 0.6 to 1.15 for eight in ten. Most bulk selenides read about 0.7, as did Ge₂Sb₂Te₅, the best-measured film, while one laboratory's films and two Te-rich glasses mostly read high. It followed the changes among bulk Ge–Ga–Se glasses, but among like tellurides it did worse than assuming none. Other temperatures are unchecked, and many such glasses soften or crystallise below 600 K.", "numerical_tests": "In tests on about ten chalcogenide cells, another k-point moved the value at 300 K by up to 4%, and the recommended 500 eV by about 1% at most. Leaving out the Born charges' forces lowered it by 2 to 6%. VASP's force constants, with our own sum, gave 7% more in one cell. Twice the atoms moved GeSe₂'s by −1 ± 3%.", "cautions": ["Some of these results are doubtful; see the notes after them."], "at_300_k_w_per_m_k": 0.131, "its_standard_error_over_the_cells": 0.005, "by_cell_at_300_k_w_per_m_k": {"1": 0.142, "2": 0.141, "3": 0.128, "4": 0.13, "5": 0.109, "6": 0.136}, "thermal_diffusivity_at_300_k_mm2_per_s": 0.11, "by_temperature_w_per_m_k": {"100 K": 0.118, "150 K": 0.125, "200 K": 0.128, "250 K": 0.13, "300 K": 0.131, "400 K": 0.132, "500 K": 0.133, "600 K": 0.133}, "notes_on_the_results": {"cautions": ["In cell 2, some interpolated modes away from Γ are imaginary, and are left out.", "Cell 2: Its response to a field was very uneven, or off by over 10% by the program's estimate, so it was run again without the field."]}}, "minimum_thermal_conductivity": {"method": "Cahill and Pohl's formula, for comparison, with the speeds of sound from Voigt's averages of VASP's r²SCAN+rVV10 elastic constants. For those a learned potential proposed how the ions follow a strain.", "known_error": "It reads high. For about 35 chalcogenides, the value at 300 K was a median 1.3 times the measured one, and 1.1 to 2.1 for eight in ten. Such cells' Young's moduli average about 14% under the measured ones, so the speeds are probably a little low.", "longitudinal_and_transverse_speeds_km_per_s": [2.19, 1.21], "at_300_k_w_per_m_k": 0.25, "at_high_temperature_w_per_m_k": 0.25}, "thermodynamics": {"method": "Our harmonic sums over the same r²SCAN+rVV10 modes of our DFT code, at constant volume.", "known_error": "They weren't checked against measurements. They leave out anharmonicity, expansion, the glass transition and the configurational entropy.", "heat_capacity_j_per_g_k": {"100 K": 0.208, "150 K": 0.252, "200 K": 0.277, "250 K": 0.291, "300 K": 0.301, "400 K": 0.311, "500 K": 0.316, "600 K": 0.319}, "vibrational_entropy_at_300_k_j_per_k_and_mole_of_atoms": 38.9, "zero_point_energy_mev_per_atom": 31.9}, "vibrations": {"method": "Our sums over the same harmonic r²SCAN+rVV10 modes and Allen–Feldman diffusivities of our DFT code, with the cells pooled. A participation ratio is 1 where all atoms share a mode's energy equally.", "known_error": "They weren't checked against measurements. In four cells of various glasses, VASP's wavenumbers agreed within about 5 cm⁻¹ (root mean square). So small a cell describes the lowest band poorly, and overstates a localised mode's participation ratio.", "columns": ["per cent of the modes", "their mean diffusivity in mm²/s", "per cent of the conductivity at 300 K", "their mean participation ratio at Γ", "per cent of the infrared intensity at Γ, by the Born charges of cells 1, 3, 4, 5 and 6"], "by_wavenumber_per_cm": {"0 to 50": [15.3, 0.296, 44.7, 0.38, 0.5], "50 to 100": [24.6, 0.151, 36.5, 0.39, 2.5], "100 to 150": [14.8, 0.078, 11.1, 0.31, 2.5], "150 to 200": [8.9, 0.02, 1.6, 0.13, 3.7], "200 to 250": [11.9, 0.017, 1.8, 0.1, 12.3], "250 to 300": [8.4, 0.024, 1.7, 0.08, 19.4], "300 to 350": [3.2, 0.008, 0.2, 0.05, 3.7], "350 to 400": [3.3, 0.026, 0.6, 0.05, 24.1], "400 to 450": [5.6, 0.031, 1.2, 0.06, 21.6], "450 to 500": [4.0, 0.018, 0.5, 0.07, 9.8], "500 to 550": [0.1, 0.001, 0.0, 0.03, 0.1]}}, "dielectric_response": {"method": "Perturbation theory in r²SCAN+rVV10 by our DFT code, on one shifted k-point, with the ions' part from the harmonic modes at Γ. One soft mode can dominate that part in a cell, so these are medians over cells 1, 3, 4, 5 and 6.", "known_error": "These weren't checked against measurements, and defect levels in a quenched cell's gap can inflate them. In 99 chalcogenide cells the electronic constant was a median 6% above that of a method in VASP, and the static one 9%. In cells 3 and 4, the program warned that the k-points may be too few for this response.", "electronic_dielectric_constant": 5.97, "static_dielectric_constant": 8.16, "mean_born_charges_e": {"Ge": 2.27, "Se": -1.21, "Si": 2.32, "Te": -0.08}}, "run_times": ["r²SCAN+rVV10 relaxation, perturbation theory with a field and Allen–Feldman sums in our DFT code, 6 runs (100 atoms): 922 to 1,280 s each on 16 vCPUs (AMD EPYC).", "r²SCAN+rVV10 relaxation, perturbation theory and Allen–Feldman sums in our DFT code (100 atoms): 918 s on 16 vCPUs (AMD EPYC)."]}